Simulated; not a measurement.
{"formula": "BaMgZnAl2", "space_group": "Imm2", "property": "optical response and colour of a metal", "method": {"name": "r²SCAN", "program": "dft", "known_error": "In our tests on 21 metals, its reflectance near 633 nm missed the measured one by 4 percentage points in the median, but by 19 to 28 in copper, TiN and AuAl₂, and in an earlier test by 38 in VN."}, "notes": ["The spectrum is that of independent particles, without local fields or spin–orbit coupling. The free electrons' damping isn't calculated, but taken as 0.1 eV. The transitions between bands are smeared by 0.1 eV, and their lifetimes, which would smooth peaks and dips, are left out.", "A reflectance is a flat surface's at normal incidence, and the colour is that of its mirror reflection in daylight. They and ε are means over polarisations. The film is free-standing and has that mean ε, and the sunlight is AM1.5G. The sphere is far smaller than the wavelength, and a value for a range is a mean over photon energy. The dip is the lowest clear local minimum from 390 to 750 nm, and its place is only rough.", "The lowest plasmon is taken as the first energy at which ε₁ rises through zero with an ε₂ under 2, or under 5 if that zero is sharp. The strongest peak of energy loss can lie far higher. Over 8 eV ε₁ often grazes zero, so the plasmon can be many eV wide, and another zero could have counted. Its energy hasn't been tested against measurement."], "values": {"unscreened_plasma_energy_of_free_electrons_eV": 4.48, "polarisation_of_plasmon_and_onset": "none, as they are those of the mean ε", "lowest_plasmon_eV": 11.04, "interband_onset_eV": null, "reflectance_percent": {"450 nm": 55, "550 nm": 58, "633 nm": 58, "650 nm": 58}, "permittivity_at_633_nm": {"ε1": -1.8, "ε2": 24}, "dip_in_reflectance": {"wavelength_nm": 470, "reflectance_percent": 53}, "interband_ε2": {"0.5 eV": 32, "0.75 eV": 22, "1 eV": 18, "1.25 eV": 23, "1.5 eV": 20, "2 eV": 23, "3 eV": 15, "5 eV": 3.6}, "plasmonic_quality_−ε1/ε2_at_633_nm": 0.08, "colour_CIELAB": {"L*": 80, "a*": 1, "b*": 3, "C*": 3}, "sunlight_absorbed_by_an_opaque_piece_percent": 42, "daylight_through_a_10_nm_film_percent": 22, "width_of_hyperbolic_range_eV": 0.0, "absorption_of_a_small_sphere_in_water_um2_per_um3": {"400 to 700 nm": 15, "700 to 1350 nm": 6.0}, "mean_interband_ε2_from_800_to_2500_nm": 22}, "structure": {"cell": {"a": 4.529, "b": 4.631, "c": 11.695}, "sites": [["Ba", "2a", 0, 0, 0], ["Mg", "2b", 0, 0.5, 0.2472], ["Zn", "2a", 0, 0, 0.6135], ["Al", "2a", 0, 0, 0.384], ["Al", "2b", 0, 0.5, 0.747]], "relaxed_in": "r²SCAN", "starting_structure": "a calculated one from the Alexandria database"}, "ground_state": {"method": "r²SCAN", "program": "dft", "energy_above_hull_meV_per_atom": 18, "magnetic_order": "none"}, "notes_on_the_results": {"notes": ["The mean ε₁ first rises through zero at 1.05 eV, but with an ε₂ of 21 that is too damped to count as a plasmon. The lowest zero that is sharp, or has little loss, is the plasmon at 11.04 eV.", "Up to 8 eV, the mean ε₂ of the transitions between bands has a local peak of 25 at 1.8 eV. It is already over 1 at 0.3 eV, the lowest energy that is looked at, so no onset is given. A clear window, in which it stays under 1 just above the plasmon, is looked for only where the plasmon lies under 5 eV.", "At 633 nm, by axis, ε is 0.33 + 27i along a, −0.03 + 24i along b and −5.8 + 21i along c. Depending on the polarisation, it reflects 58% along a, 57% along b and 60% along c, a contrast of 3 points.", "The absorption of a small sphere of it in water has no strong, clear peak between 0.5 and 5 eV, but rises to 134 μm² per μm³ by 5 eV. The sphere's plasmon needs ε₁ near −3.5 and a small ε₂.", "From 0.94 eV to 1.28 eV, ε₁ is negative for one polarisation and positive for another, and that is the widest of several such stretches. But to count as hyperbolic it has to be larger in size than ε₂ in both, and no such range is 0.05 eV wide. Within that stretch it comes nearest at 1.12 eV, where ε is 5.1 + 25i along a, 6.2 + 24i along b and −5.6 + 18i along c."]}, "run_times": {"this_property": ["r²SCAN single point with independent-particle optics (5 atoms, 480 k-points, 240-point k-mesh for the optics, 60 bands, k·p interpolation between the k-points): 42 s on 4 vCPUs (AMD EPYC)."]}}